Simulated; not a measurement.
{"formula": "La5Sb3Br", "space_group": "P6_3/mcm", "property": "surface energy and work function", "of": {"face": "(0 0 0 1)", "terminations": ["La3Sb3, with La2Br at 1.69 Å beneath it as cut", "La2Br, with La3Sb3 at 1.69 Å beneath it as cut"]}, "method": {"name": "r²SCAN+rVV10 on a slab", "program": "dft", "known_error": "In our r²SCAN tests, work functions were 0.2 eV too low on average and up to 0.7 (37 faces of 16 crystals), and five elements' mean surface energies within 21% of measurement; compounds' are untested."}, "notes": ["The slab was started in the crystal's magnetic order, and no other was tried at the face.", "The surface stress is rough: in our test on one face of a metal, it went from 0.8 to 1.9 N/m with the mesh and the thickness.", "The cut breaks 14.9 La–Sb (3.45 to 3.53 Å), 9.9 La–La (3.38 to 3.91 Å) and 3.7 La–Br (3.15 Å) bonds per nm², for the two new faces together.", "The slab's two sides differ, so its energy and stress are their means, and any pair of numbers is in the order of the terminations.", "The slab is bare and stoichiometric. A learned potential (PET-OMat) chose its cut and starting positions, from which r²SCAN+rVV10 relaxed it, with its middle held. A reconstruction may have been missed, and no other thickness was tried.", "The values leave out spin–orbit coupling."], "values": {"mean_surface_energy_J_per_m2": 0.93, "work_function_eV": [3.02, 2.5], "mean_tensile_surface_stress_averaged_over_directions_N_per_m": 0.7, "outer_atoms_move_out_from_slab_middle_A": [{"La": -0.16, "Sb": -0.08}, {"La": -0.17, "Br": 0.14}]}, "structure": {"cell": {"a": 9.639, "c": 6.756}, "sites": [["La", "4d", "1/3", "2/3", 0], ["La", "6g", 0.2756, 0, 0.25], ["Sb", "6g", 0.6181, 0, 0.25], ["Br", "2b", 0, 0, 0]], "relaxed_in": "r²SCAN+rVV10", "starting_structure": "a calculated one from the Materials Project", "slab": {"atoms": 36, "thickness_A": 13.5, "surface_cell": {"a": 9.64, "b": 9.64, "gamma": 120.0}}}, "ground_state": {"method": "r²SCAN+rVV10", "program": "dft", "energy_above_hull_meV_per_atom": 0, "magnetic_order": "none"}, "notes_on_the_results": {"notes": ["Another cut of this face gives 0.95 J/m².", "Another cut of this face gives 0.94 J/m², as the mean of its two sides."]}, "run_times": {"this_property": ["The learned potential PET-OMat, first guess at the structure, which DFT may not use (18 atoms): 12 s on 4 vCPUs (Intel Xeon).", "The learned potential PET-OMat, screening and relaxations of candidate slabs, 3 runs (at most 96 atoms): from 52 s (1 face) to 2.5 min (12 faces) on 16 vCPUs, summing to 4.5 min.", "r²SCAN+rVV10 relaxation in a fixed cell, 4 runs (36 atoms, spin-polarised, cell with vacuum): from 4.7 min (16 k-points, 6 steps) to 18 min (24 k-points, 5 steps) on 16 vCPUs (Intel Xeon), summing to 40 min.", "r²SCAN+rVV10 relaxation in a fixed cell, 2 runs (72 atoms, spin-polarised, cell with vacuum): 14 min (12 k-points, 4 steps) and 15 min (8 k-points, 6 steps) on 32 vCPUs (Intel Xeon).", "r²SCAN+rVV10 single point, 16 runs (spin-polarised): from 3.5 min (36 atoms, 36 k-points, cell with vacuum) to 26 min (72 atoms, 24 k-points, cell with vacuum) on 16 vCPUs (Intel Xeon), summing to 3.0 h.", "Together these used 74 vCPU-hours.", "These runs were for 6 cuts of its faces together."]}}